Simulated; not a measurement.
{"formula": "BaLa2IrO6(O2)", "space_group": "P2/m", "property": "band gap", "method": {"name": "HSE06, without phonons or spin–orbit coupling", "program": "dft", "known_error": "In our one test on a magnet of a 4d or 5d metal HSE06's gap was about 2 eV wider than the measured one, and in 44 magnetic insulators of 3d metals it missed by 0.7 eV on average."}, "notes": ["Whether the gap is direct is judged in the zone of the magnetic cell, which is twice as large as the crystal's primitive cell and folds its bands.", "Spin–orbit coupling, which is left out, may change this gap.", "The remaining notes are on the crystal's structure and ground state.", "The magnetic orders were compared without spin–orbit coupling, which is strong on Ir, and can change which is lowest.", "r²SCAN can choose the wrong magnetic order, or give one to a crystal that really has none."], "values": {"band_gap_eV": 2.02, "gap_type": "indirect", "least_direct_gap_eV": 2.06, "band_gap_with_spin_orbit_eV": null}, "structure": {"cell": {"a": 4.39, "b": 5.42, "c": 7.226, "beta": 107.24}, "sites": [["Ba", "1a", 0, 0, 0], ["La", "2n", 0.3352, 0.5, 0.7004], ["Ir", "1g", 0.5, 0, 0.5], ["O", "2m", 0.3911, 0, 0.742], ["O", "2n", 0.167, 0.5, 0.001], ["O", "4o", 0.2081, 0.2632, 0.3864]], "relaxed_in": "r²SCAN", "starting_structure": "a calculated one from the Alexandria database"}, "ground_state": {"method": "r²SCAN", "program": "dft", "energy_above_hull_meV_per_atom": 44, "band_gap_eV": 0.93, "band_gap_with_spin_orbit_eV": 0.76, "magnetic_order": "antiferromagnetic"}, "notes_on_the_results": {"notes": ["HSE06 with spin–orbit coupling isn't set up here for magnets. The change that the coupling makes in r²SCAN would leave a gap of 1.84 eV, but what it does to this partly filled shell there needn't hold in HSE06."]}, "run_times": {"this_property": ["HSE06 single point with band energies (24 atoms, 3×3×3 k-mesh, bands at 6 k-points, spin-polarised): 65 s on 16 vCPUs (AMD EPYC)."]}}